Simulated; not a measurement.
{"formula": "Nd2Cu2O5", "space_group": "Pbam", "property": "refractive index and optical absorption", "method": {"name": "r²SCAN by independent particles, moved to HSE06's gap, without excitons, local fields, phonons or spin–orbit coupling", "program": "our DFT code", "known_error": "We have no test on magnets or with 4f electrons held in the core, and in our tests on 54 other crystals with direct gaps over 1.2 eV, it missed the refractive index measured below the gap by 3% on average."}, "notes": ["The onsets share the error of HSE06's gap. In our tests on nine magnetic oxides of copper, HSE06's gap was always wider than the measured one, by 1.4 eV on average.", "The remaining notes are on the crystal's structure and ground state.", "Nd is calculated as trivalent, with its 4f electrons held in the core, so their moment and levels are left out. Its PAW file is pslibrary's, regenerated with an added f projector that was set by agreement with VASP.", "r²SCAN can choose the wrong magnetic order, or give one to a crystal that really has none."], "caution": "Some of these results are doubtful; see the notes after them.", "values": {"refractive_index_at_long_wavelengths": 2.38, "electronic_permittivity": 5.66, "refractive_index_at_589_nm": 2.53, "refractive_index_at_589_nm_by_polarisation": {"along a": 2.49, "along b": 2.36, "along c": 2.73}, "birefringence_at_long_wavelengths": 0.268, "birefringence_at_589_nm": 0.365, "abbe_number": 10, "onset_of_direct_absorption_at_1_per_μm_eV": 3.35, "onset_above_band_gap_eV": 0.14, "onset_of_direct_absorption_at_10_per_μm_eV": 3.49, "direct_absorption_at_589_nm_per_μm": 0, "efficiency_of_an_ideal_solar_cell_0.5_μm_thick_by_direct_absorption_percent": 1.9}, "structure": {"cell": {"a": 5.666, "b": 10.08, "c": 3.769}, "sites": [["Nd", "4g", 0.1505, 0.1491, 0], ["Cu", "4h", 0.1902, 0.4053, 0.5], ["O", "2b", 0, 0, 0.5], ["O", "4g", 0.2231, 0.3998, 0], ["O", "4h", 0.0857, 0.7067, 0.5]], "relaxed_in": "r²SCAN", "starting_structure": "a measured one from the Crystallography Open Database"}, "ground_state": {"method": "r²SCAN", "program": "our DFT code", "energy_above_hull_meV_per_atom": 31, "magnetic_order_without_4f_moments": "antiferromagnetic"}, "notes_on_the_results": {"notes": ["Every transition is moved up by 2.24 eV, which makes the least direct gap 3.35 eV, as in HSE06. The band gap in HSE06 is 3.21 eV, and without phonons nothing is absorbed between the two.", "The transition across r²SCAN's least direct gap is weak: its Kane energy 2|p|²/m is 0.10 eV, as a mean over polarisations (0.31 along a, 0.00 along b and 0.00 along c). The first transition at that point whose mean Kane energy is 1 eV or more lies 3.03 eV higher.", "Some polarisation reaches 1 per μm at 3.35 eV, and at 3.48 eV all of them do, a spread of 0.13 eV. By axis, it is first reached at 3.35 eV along a, 3.38 eV along b and 3.48 eV along c.", "Up to 10 eV, the mean ε₂, smoothed, has a peak of 13 at 3.7 eV.", "The shift exceeds the gap that it corrects, so the strength of the absorption near the edge is uncertain. Where that absorption is strong, the index is uncertain too, even at long wavelengths. In a magnet one shift for all transitions is crude, and those within an ion's own shell, which colour many such crystals, are missing. The 4f electrons of Nd are held in the core, so every transition from or to them is missing, and the real crystal can absorb light below these onsets.", "The remaining notes are on the crystal's structure and ground state.", "Another structure of this formula, one from Alexandria in space group C2/m, lies 5 meV per atom below the crystal.", "Without a U, the gap in r²SCAN of a compound with moments on an open d shell can be several times too narrow."]}, "run_times": {"this_property": ["Our DFT code, HSE06 single point with band energies (36 atoms, 16 k-points, bands at 7 k-points, spin-polarised): 22 min on 16 vCPUs (AMD EPYC).", "Our DFT code, r²SCAN single point with independent-particle optics, 2 runs (36 atoms, 96 k-points, spin-polarised): 87 s (1 k-point for the optics, 85 empty bands) and 40 min (138 empty bands) on 16 vCPUs (AMD EPYC).", "Together these used 17 vCPU-hours."]}}